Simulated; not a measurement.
{"material": "amorphous Hf₀.₉Nd₀.₁O₁.₉₅ on 4H-SiC", "family": "amorphous insulators on GaN and silicon carbide", "design": {"channel": "4H-SiC", "host": "Hf", "guest": "Nd", "share": 0.1, "nitrogen": 0}, "what": "one periodic stack of amorphous Hf₀.₉Nd₀.₁O₁.₉₅ and 4H-SiC(0001), with two interfaces", "formula": "Hf32Nd4C120H24O82Si120", "method": "Quenched from the melt with the learned potential PET-MAD, and partly relaxed in r²SCAN (our DFT code) with the channel's inner planes held. The barriers use this stack's line-up, HSE06 edges for the channel, and dielectric-dependent PBE0 edges for the vibrating glass. The channel is two mirrored halves, whose backs are capped with hydrogen and face each other across a gap.", "check_against_measurements": {"summary": "Barriers for holes were compared with 18 photoemission values from three groups, mostly of simple oxides on GaN. A change of insulator within one group's values was 0.63 eV off, against 1.03 eV for predicting no change, but among the metal oxides alone it was hardly better than predicting no change. Barriers for electrons failed the same check (1.6 eV off, no better than no change), and oxynitrides, the interface's own dipole and the other properties are unchecked.", "properties": {"barrier for holes": {"bar": "missed, with an error in a change of 0.63 eV, where 0.5 was allowed and predicting no change gives 1.03", "least_change_taken_as_resolved": "0.65 eV"}}, "failed": {"barrier for electrons": "an error in a change of 1.63 eV, against a bar of 0.50 and 1.60 for predicting no change"}}, "known_limit": "Against 12 measured cases on GaN and SiC, ten of this method's conduction edges were within about 0.8 eV, as often high as low. MgO's was about 3 eV too low, and that of an oxide of Al and Ti 1.5 eV too high. So a change in the barrier for electrons between insulators was no better than predicting none. Where our DFT code holds a lanthanide's 4f shell in the core, it uses pslibrary's PAW files with an added f projector. That projector was set by agreement with VASP, so a repeat in VASP isn't wholly independent.", "caveats": ["The learned potential treated Nd as La. DFT has Nd with its 4f shell in the core, so the edges leave out any 4f levels.", "By our own rule, a cell is partly crystallised if its cations' strongest Bragg peak is over half a perfect crystal's. Glassy ones have 0.15 to 0.4 of it, and some lie between.", "The hybrid's gaps of these glasses can miss those of real films by about 2 eV either way. Silica's is 9.9 eV against a measured 8.9 (Afanas'ev and Stesmans, 2000), and MgO's barriers on GaN are 2.3 eV for holes and 0.1 for electrons, against a measured 1.2 and 2.8 (Supardan and colleagues, 2019)."], "against_photoemission": "This very pair wasn't compared. In the check's HfO₂ on 4H-SiC, the insulator's conduction edge over the channel's valence edge is 0.23 eV above one group's measured value, and the barrier for holes is 0.57 eV above one group's measured value. This design may miss by another amount.", "quench_ps": 13.8, "partly_crystallised": false, "strongest_bragg_peak_of_the_cations": 0.272, "barriers_ev": {"electrons": 0.613, "holes": 2.373}, "r2scan_gap_at_one_k_point_ev": 2.697, "largest_force_left_ev_angstrom": 0.162, "structure_from_learned_potential": {"lattice_angstrom": [[9.228, 5.328, 0.0], [-9.228, 5.328, 0.0], [0.0, 0.0, 45.424]], "sites_fractional": [["Si", 0.9982, 0.4941, 0.6015], ["Si", 0.166, 0.8355, 0.6018], ["Si", 0.0003, 0.0019, 0.6036], ["Si", 0.1672, 0.3329, 0.6018], ["Si", 0.3291, 0.6647, 0.6037], ["Si", 0.3332, 0.1655, 0.6036], ["Si", 0.5064, 0.4983, 0.6043], ["Si", 0.6645, 0.8306, 0.605], ["Si", 0.4982, 0.9995, 0.6034], ["Si", 0.667, 0.3298, 0.6046], ["Si", 0.834, 0.6691, 0.6025], ["Si", 0.8349, 0.1632, 0.6033], ["C", 0.1643, 0.6658, 0.5891], ["C", 0.3336, 0.9998, 0.589], ["C", 0.1682, 0.1665, 0.5892], ["C", 0.3377, 0.5011, 0.5904], ["C", 0.4976, 0.8319, 0.5906], ["C", 0.5016, 0.3311, 0.5901], ["C", 0.6663, 0.6662, 0.5894], ["C", 0.831, 0.9969, 0.5896], ["C", 0.6675, 0.1651, 0.5902], ["C", 0.8314, 0.4983, 0.5899], ["C", 0.0001, 0.8347, 0.5891], ["C", 0.9986, 0.3292, 0.5882], ["Si", 0.1665, 0.6667, 0.5477], ["Si", 0.3336, 0.0001, 0.5477], ["Si", 0.1669, 0.1665, 0.5479], ["Si", 0.3349, 0.5006, 0.5483], ["Si", 0.4997, 0.8331, 0.5485], ["Si", 0.5004, 0.3331, 0.5483], ["Si", 0.6662, 0.6666, 0.548], ["Si", 0.8327, 0.9994, 0.5482], ["Si", 0.6667, 0.1665, 0.5482], ["Si", 0.8323, 0.4993, 0.5481], ["Si", 0.9999, 0.8337, 0.5477], ["Si", 0.9994, 0.332, 0.5473], ["C", 0.1667, 0.5, 0.5341], ["C", 0.3333, 0.8333, 0.5341], ["C", 0.1667, 1.0, 0.5341], ["C", 0.3333, 0.3333, 0.5341], ["C", 0.5, 0.6667, 0.5341], ["C", 0.5, 0.1667, 0.5341], ["C", 0.6667, 0.5, 0.5341], ["C", 0.8333, 0.8333, 0.5341], ["C", 0.6667, 1.0, 0.5341], ["C", 0.8333, 0.3333, 0.5341], ["C", 0.0, 0.6667, 0.5341], ["C", 0.0, 0.1667, 0.5341], ["Si", 0.1667, 0.5, 0.4924], ["Si", 0.3333, 0.8333, 0.4924], ["Si", 0.1667, 1.0, 0.4924], ["Si", 0.3333, 0.3333, 0.4924], ["Si", 0.5, 0.6667, 0.4924], ["Si", 0.5, 0.1667, 0.4924], ["Si", 0.6667, 0.5, 0.4924], ["Si", 0.8333, 0.8333, 0.4924], ["Si", 0.6667, 1.0, 0.4924], ["Si", 0.8333, 0.3333, 0.4924], ["Si", 0.0, 0.6667, 0.4924], ["Si", 0.0, 0.1667, 0.4924], ["C", 0.1667, 0.6667, 0.4785], ["C", 0.3333, 0.0, 0.4785], ["C", 0.1667, 0.1667, 0.4785], ["C", 0.3333, 0.5, 0.4785], ["C", 0.5, 0.8333, 0.4785], ["C", 0.5, 0.3333, 0.4785], ["C", 0.6667, 0.6667, 0.4785], ["C", 0.8333, 0.0, 0.4785], ["C", 0.6667, 0.1667, 0.4785], ["C", 0.8333, 0.5, 0.4785], ["C", 0.0, 0.8333, 0.4785], ["C", 0.0, 0.3333, 0.4785], ["Si", 0.1667, 0.6667, 0.437], ["Si", 0.3333, 0.0, 0.437], ["Si", 0.1667, 0.1667, 0.437], ["Si", 0.3333, 0.5, 0.437], ["Si", 0.5, 0.8333, 0.437], ["Si", 0.5, 0.3333, 0.437], ["Si", 0.6667, 0.6667, 0.437], ["Si", 0.8333, 0.0, 0.437], ["Si", 0.6667, 0.1667, 0.437], ["Si", 0.8333, 0.5, 0.437], ["Si", 0.0, 0.8333, 0.437], ["Si", 0.0, 0.3333, 0.437], ["C", 1.0, 0.5, 0.4233], ["C", 0.1667, 0.8333, 0.4233], ["C", 0.0, 0.0, 0.4233], ["C", 0.1667, 0.3333, 0.4233], ["C", 0.3333, 0.6667, 0.4233], ["C", 0.3333, 0.1667, 0.4233], ["C", 0.5, 0.5, 0.4233], ["C", 0.6667, 0.8333, 0.4233], ["C", 0.5, 1.0, 0.4233], ["C", 0.6667, 0.3333, 0.4233], ["C", 0.8333, 0.6667, 0.4233], ["C", 0.8333, 0.1667, 0.4233], ["Si", 1.0, 0.5, 0.3816], ["Si", 0.1667, 0.8333, 0.3816], ["Si", 0.0, 0.0, 0.3816], ["Si", 0.1667, 0.3333, 0.3816], ["Si", 0.3333, 0.6667, 0.3816], ["Si", 0.3333, 0.1667, 0.3816], ["Si", 0.5, 0.5, 0.3816], ["Si", 0.6667, 0.8333, 0.3816], ["Si", 0.5, 1.0, 0.3816], ["Si", 0.6667, 0.3333, 0.3816], ["Si", 0.8333, 0.6667, 0.3816], ["Si", 0.8333, 0.1667, 0.3816], ["C", 0.1667, 0.6667, 0.3677], ["C", 0.3333, 0.0, 0.3677], ["C", 0.1667, 0.1667, 0.3677], ["C", 0.3333, 0.5, 0.3677], ["C", 0.5, 0.8333, 0.3677], ["C", 0.5, 0.3333, 0.3677], ["C", 0.6667, 0.6667, 0.3677], ["C", 0.8333, 0.0, 0.3677], ["C", 0.6667, 0.1667, 0.3677], ["C", 0.8333, 0.5, 0.3677], ["C", 0.0, 0.8333, 0.3677], ["C", 0.0, 0.3333, 0.3677], ["H", 0.1667, 0.6667, 0.3441], ["H", 0.3333, 0.0, 0.3441], ["H", 0.1667, 0.1667, 0.3441], ["H", 0.3333, 0.5, 0.3441], ["H", 0.5, 0.8333, 0.3441], ["H", 0.5, 0.3333, 0.3441], ["H", 0.6667, 0.6667, 0.3441], ["H", 0.8333, 0.0, 0.3441], ["H", 0.6667, 0.1667, 0.3441], ["H", 0.8333, 0.5, 0.3441], ["H", 0.0, 0.8333, 0.3441], ["H", 0.0, 0.3333, 0.3441], ["Si", 0.9983, 0.5037, 0.0007], ["Si", 0.1655, 0.8362, 0.9997], ["Si", 0.9986, 0.0042, 0.9989], ["Si", 0.1634, 0.3353, 0.9997], ["Si", 0.3324, 0.6714, 0.9981], ["Si", 0.331, 0.1691, 0.9988], ["Si", 0.4993, 0.5025, 0.9989], ["Si", 0.6644, 0.8338, 0.0002], ["Si", 0.4996, 0.0043, 0.0005], ["Si", 0.6664, 0.3382, 0.9999], ["Si", 0.8303, 0.6672, 0.9986], ["Si", 0.8316, 0.1712, 0.0003], ["C", 0.1665, 0.6697, 0.0136], ["C", 0.3325, 0.0035, 0.0136], ["C", 0.1651, 0.1692, 0.0134], ["C", 0.3317, 0.503, 0.0121], ["C", 0.4985, 0.836, 0.0134], ["C", 0.4981, 0.3349, 0.0132], ["C", 0.6651, 0.668, 0.0137], ["C", 0.8323, 0.0033, 0.0133], ["C", 0.6658, 0.1705, 0.0137], ["C", 0.8319, 0.503, 0.014], ["C", 0.9977, 0.836, 0.0123], ["C", 0.9985, 0.3356, 0.014], ["Si", 0.167, 0.6673, 0.0552], ["Si", 0.3332, 0.0008, 0.0552], ["Si", 0.1664, 0.167, 0.0551], ["Si", 0.3331, 0.5008, 0.0547], ["Si", 0.4994, 0.8335, 0.0552], ["Si", 0.4996, 0.3335, 0.055], ["Si", 0.6664, 0.6667, 0.0551], ["Si", 0.8334, 0.0006, 0.0552], ["Si", 0.6665, 0.1673, 0.0555], ["Si", 0.8329, 0.5007, 0.0554], ["Si", 0.9993, 0.8337, 0.0547], ["Si", 0.9998, 0.3334, 0.0555], ["C", 0.1667, 0.5, 0.0692], ["C", 0.3333, 0.8333, 0.0692], ["C", 0.1667, 1.0, 0.0692], ["C", 0.3333, 0.3333, 0.0692], ["C", 0.5, 0.6667, 0.0692], ["C", 0.5, 0.1667, 0.0692], ["C", 0.6667, 0.5, 0.0692], ["C", 0.8333, 0.8333, 0.0692], ["C", 0.6667, 1.0, 0.0692], ["C", 0.8333, 0.3333, 0.0692], ["C", 0.0, 0.6667, 0.0692], ["C", 0.0, 0.1667, 0.0692], ["Si", 0.1667, 0.5, 0.1109], ["Si", 0.3333, 0.8333, 0.1109], ["Si", 0.1667, 1.0, 0.1109], ["Si", 0.3333, 0.3333, 0.1109], ["Si", 0.5, 0.6667, 0.1109], ["Si", 0.5, 0.1667, 0.1109], ["Si", 0.6667, 0.5, 0.1109], ["Si", 0.8333, 0.8333, 0.1109], ["Si", 0.6667, 1.0, 0.1109], ["Si", 0.8333, 0.3333, 0.1109], ["Si", 0.0, 0.6667, 0.1109], ["Si", 0.0, 0.1667, 0.1109], ["C", 0.1667, 0.6667, 0.1247], ["C", 0.3333, 0.0, 0.1247], ["C", 0.1667, 0.1667, 0.1247], ["C", 0.3333, 0.5, 0.1247], ["C", 0.5, 0.8333, 0.1247], ["C", 0.5, 0.3333, 0.1247], ["C", 0.6667, 0.6667, 0.1247], ["C", 0.8333, 0.0, 0.1247], ["C", 0.6667, 0.1667, 0.1247], ["C", 0.8333, 0.5, 0.1247], ["C", 0.0, 0.8333, 0.1247], ["C", 0.0, 0.3333, 0.1247], ["Si", 0.1667, 0.6667, 0.1663], ["Si", 0.3333, 0.0, 0.1663], ["Si", 0.1667, 0.1667, 0.1663], ["Si", 0.3333, 0.5, 0.1663], ["Si", 0.5, 0.8333, 0.1663], ["Si", 0.5, 0.3333, 0.1663], ["Si", 0.6667, 0.6667, 0.1663], ["Si", 0.8333, 0.0, 0.1663], ["Si", 0.6667, 0.1667, 0.1663], ["Si", 0.8333, 0.5, 0.1663], ["Si", 0.0, 0.8333, 0.1663], ["Si", 0.0, 0.3333, 0.1663], ["C", 1.0, 0.5, 0.18], ["C", 0.1667, 0.8333, 0.18], ["C", 0.0, 0.0, 0.18], ["C", 0.1667, 0.3333, 0.18], ["C", 0.3333, 0.6667, 0.18], ["C", 0.3333, 0.1667, 0.18], ["C", 0.5, 0.5, 0.18], ["C", 0.6667, 0.8333, 0.18], ["C", 0.5, 1.0, 0.18], ["C", 0.6667, 0.3333, 0.18], ["C", 0.8333, 0.6667, 0.18], ["C", 0.8333, 0.1667, 0.18], ["Si", 1.0, 0.5, 0.2217], ["Si", 0.1667, 0.8333, 0.2217], ["Si", 0.0, 0.0, 0.2217], ["Si", 0.1667, 0.3333, 0.2217], ["Si", 0.3333, 0.6667, 0.2217], ["Si", 0.3333, 0.1667, 0.2217], ["Si", 0.5, 0.5, 0.2217], ["Si", 0.6667, 0.8333, 0.2217], ["Si", 0.5, 1.0, 0.2217], ["Si", 0.6667, 0.3333, 0.2217], ["Si", 0.8333, 0.6667, 0.2217], ["Si", 0.8333, 0.1667, 0.2217], ["C", 0.1667, 0.6667, 0.2356], ["C", 0.3333, 0.0, 0.2356], ["C", 0.1667, 0.1667, 0.2356], ["C", 0.3333, 0.5, 0.2356], ["C", 0.5, 0.8333, 0.2356], ["C", 0.5, 0.3333, 0.2356], ["C", 0.6667, 0.6667, 0.2356], ["C", 0.8333, 0.0, 0.2356], ["C", 0.6667, 0.1667, 0.2356], ["C", 0.8333, 0.5, 0.2356], ["C", 0.0, 0.8333, 0.2356], ["C", 0.0, 0.3333, 0.2356], ["H", 0.1667, 0.6667, 0.2592], ["H", 0.3333, 0.0, 0.2592], ["H", 0.1667, 0.1667, 0.2592], ["H", 0.3333, 0.5, 0.2592], ["H", 0.5, 0.8333, 0.2592], ["H", 0.5, 0.3333, 0.2592], ["H", 0.6667, 0.6667, 0.2592], ["H", 0.8333, 0.0, 0.2592], ["H", 0.6667, 0.1667, 0.2592], ["H", 0.8333, 0.5, 0.2592], ["H", 0.0, 0.8333, 0.2592], ["H", 0.0, 0.3333, 0.2592], ["O", 0.5774, 0.3312, 0.9121], ["Hf", 0.5248, 0.1443, 0.8201], ["Hf", 0.9687, 0.0589, 0.8749], ["O", 0.1931, 0.8165, 0.9031], ["Hf", 0.914, 0.4608, 0.7161], ["O", 0.4993, 0.0131, 0.6399], ["O", 0.8293, 0.3301, 0.9106], ["O", 0.7464, 0.2443, 0.8161], ["O", 0.2714, 0.8505, 0.7465], ["O", 0.7794, 0.2696, 0.7458], ["O", 0.1615, 0.3371, 0.6371], ["Hf", 0.5791, 0.2691, 0.74], ["O", 0.2365, 0.3415, 0.6903], ["O", 0.6824, 0.0438, 0.9132], ["Nd", 0.4104, 0.2678, 0.8775], ["Hf", 0.4071, 0.9225, 0.8727], ["Hf", 0.5614, 0.5057, 0.8041], ["O", 0.5454, 0.342, 0.8286], ["O", 0.3822, 0.6647, 0.7243], ["Nd", 0.667, 0.8711, 0.8095], ["O", 0.1201, 0.8521, 0.7924], ["O", 0.3004, 0.361, 0.9111], ["O", 0.8264, 0.1766, 0.9633], ["O", 0.8404, 0.89, 0.9042], ["O", 0.592, 0.1615, 0.8652], ["Hf", 0.3156, 0.5375, 0.7631], ["O", 0.8322, 0.674, 0.6385], ["O", 0.3363, 0.6894, 0.962], ["O", 0.1418, 0.5255, 0.9097], ["O", 0.9672, 0.1319, 0.7031], ["O", 0.9276, 0.2068, 0.8602], ["Nd", 0.8465, 0.8812, 0.6753], ["O", 0.2965, 0.8194, 0.6865], ["Hf", 0.2724, 0.0267, 0.7653], ["O", 0.2606, 0.6494, 0.7912], ["O", 0.9329, 0.6063, 0.6832], ["O", 0.6652, 0.3409, 0.9635], ["O", 0.1055, 0.0641, 0.7588], ["O", 0.307, 0.6576, 0.6398], ["O", 0.0638, 0.0766, 0.8321], ["Hf", 0.0058, 0.3684, 0.9357], ["O", 0.1479, 0.3279, 0.9629], ["Nd", 0.4147, 0.5736, 0.676], ["Hf", 0.1749, 0.1774, 0.9349], ["Hf", 0.1377, 0.9324, 0.8325], ["O", 0.6572, 0.6298, 0.6938], ["O", 0.8191, 0.609, 0.8988], ["O", 0.4282, 0.0403, 0.9109], ["Hf", 0.4426, 0.8724, 0.7222], ["O", 0.5291, 0.4949, 0.6407], ["O", 0.9887, 0.1739, 0.9165], ["O", 0.5032, 0.9393, 0.8309], ["Hf", 0.9014, 0.3264, 0.7857], ["O", 0.9969, 0.02, 0.9623], ["O", 0.598, 0.9402, 0.754], ["O", 0.5305, 0.6256, 0.7666], ["Hf", 0.6212, 0.1789, 0.9312], ["O", 0.4942, 0.0958, 0.6984], ["O", 0.0544, 0.4848, 0.7499], ["O", 0.6682, 0.8387, 0.9643], ["O", 0.9976, 0.0047, 0.6388], ["Hf", 0.8089, 0.2874, 0.8668], ["O", 0.1705, 0.8415, 0.6387], ["Hf", 0.8014, 0.9918, 0.9374], ["Hf", 0.0346, 0.3006, 0.6714], ["O", 0.294, 0.5368, 0.8575], ["O", 0.1603, 0.0896, 0.8935], ["O", 0.0036, 0.4844, 0.6371], ["O", 0.8369, 0.1631, 0.6403], ["O", 0.9169, 0.6341, 0.7427], ["O", 0.9711, 0.4938, 0.8582], ["O", 0.9951, 0.4963, 0.965], ["Hf", 0.6645, 0.1318, 0.6692], ["O", 0.3165, 0.1679, 0.9627], ["O", 0.3341, 0.0458, 0.8502], ["O", 0.2857, 0.128, 0.8029], ["O", 0.6719, 0.3267, 0.6418], ["O", 0.0793, 0.3579, 0.8083], ["O", 0.1965, 0.7591, 0.8479], ["Hf", 0.0875, 0.673, 0.7701], ["O", 0.9655, 0.7976, 0.8585], ["O", 0.8166, 0.6512, 0.9628], ["O", 0.977, 0.5351, 0.8018], ["O", 0.5664, 0.6007, 0.902], ["Hf", 0.0203, 0.6706, 0.8836], ["O", 0.6924, 0.4003, 0.706], ["Hf", 0.3074, 0.01, 0.6699], ["O", 0.4958, 0.1199, 0.7744], ["Hf", 0.6586, 0.5185, 0.9354], ["O", 0.7831, 0.9085, 0.8516], ["O", 0.8989, 0.1297, 0.7765], ["O", 0.1912, 0.3298, 0.7518], ["Hf", 0.3445, 0.5633, 0.8994], ["O", 0.3347, 0.1537, 0.6392], ["Hf", 0.1739, 0.1825, 0.7193], ["Hf", 0.1559, 0.5568, 0.8316], ["O", 0.8081, 0.8681, 0.7333], ["O", 0.1771, 0.8419, 0.9639], ["O", 0.7682, 0.7068, 0.7904], ["Hf", 0.3264, 0.8463, 0.9381], ["O", 0.6572, 0.9767, 0.6965], ["O", 0.3439, 0.4122, 0.7981], ["O", 0.6256, 0.4398, 0.7642], ["O", 0.602, 0.638, 0.8382], ["Hf", 0.1451, 0.2136, 0.7938], ["Hf", 0.7122, 0.5131, 0.6675], ["Hf", 0.7957, 0.0465, 0.7372], ["O", 0.4196, 0.7807, 0.9004], ["Hf", 0.7394, 0.6663, 0.7491], ["O", 0.6598, 0.8234, 0.6406], ["Hf", 0.7374, 0.7219, 0.8745], ["Hf", 0.1266, 0.6567, 0.6634], ["O", 0.1597, 0.0153, 0.6941], ["O", 0.8456, 0.2874, 0.6883], ["O", 0.4992, 0.0121, 0.9636], ["O", 0.5075, 0.5024, 0.963], ["O", 0.3656, 0.1969, 0.7345], ["O", 0.106, 0.4978, 0.6912]]}, "structure_after_r2scan": {"lattice_angstrom": [[9.228, 5.328, 0.0], [-9.228, 5.328, 0.0], [0.0, 0.0, 45.424]], "sites_fractional": [["Si", 0.9979, 0.4962, 0.6002], ["Si", 0.1678, 0.8328, 0.6024], ["Si", 0.001, 0.007, 0.6059], ["Si", 0.1716, 0.3361, 0.602], ["Si", 0.3314, 0.6628, 0.6033], ["Si", 0.3336, 0.1625, 0.6048], ["Si", 0.509, 0.4974, 0.6045], ["Si", 0.6654, 0.8298, 0.6049], ["Si", 0.5022, 0.9998, 0.6043], ["Si", 0.6682, 0.3287, 0.6036], ["Si", 0.8357, 0.6695, 0.6034], ["Si", 0.8353, 0.1649, 0.6033], ["C", 0.1668, 0.6657, 0.5887], ["C", 0.3354, 0.9984, 0.5898], ["C", 0.1691, 0.1667, 0.5903], ["C", 0.3409, 0.5011, 0.59], ["C", 0.4993, 0.832, 0.5909], ["C", 0.5011, 0.3288, 0.5905], ["C", 0.6687, 0.6662, 0.5897], ["C", 0.8326, 0.9979, 0.5903], ["C", 0.6687, 0.1646, 0.5899], ["C", 0.8309, 0.4994, 0.5893], ["C", 0.0022, 0.8378, 0.591], ["C", 0.0011, 0.3304, 0.5886], ["Si", 0.1672, 0.667, 0.5474], ["Si", 0.3339, 0.9997, 0.5481], ["Si", 0.1669, 0.1661, 0.5484], ["Si", 0.3355, 0.5005, 0.5481], ["Si", 0.4998, 0.8332, 0.5485], ["Si", 0.5, 0.3324, 0.5484], ["Si", 0.6667, 0.6665, 0.5482], ["Si", 0.8332, 0.9994, 0.5484], ["Si", 0.6669, 0.1661, 0.548], ["Si", 0.8318, 0.4998, 0.5477], ["Si", 0.0001, 0.8347, 0.5485], ["Si", 0.9998, 0.332, 0.5474], ["C", 0.1667, 0.5, 0.5341], ["C", 0.3333, 0.8333, 0.5341], ["C", 0.1667, 1.0, 0.5341], ["C", 0.3333, 0.3333, 0.5341], ["C", 0.5, 0.6667, 0.5341], ["C", 0.5, 0.1667, 0.5341], ["C", 0.6667, 0.5, 0.5341], ["C", 0.8333, 0.8333, 0.5341], ["C", 0.6667, 1.0, 0.5341], ["C", 0.8333, 0.3333, 0.5341], ["C", 0.0, 0.6667, 0.5341], ["C", 0.0, 0.1667, 0.5341], ["Si", 0.1667, 0.5, 0.4924], ["Si", 0.3333, 0.8333, 0.4924], ["Si", 0.1667, 1.0, 0.4924], ["Si", 0.3333, 0.3333, 0.4924], ["Si", 0.5, 0.6667, 0.4924], ["Si", 0.5, 0.1667, 0.4924], ["Si", 0.6667, 0.5, 0.4924], ["Si", 0.8333, 0.8333, 0.4924], ["Si", 0.6667, 1.0, 0.4924], ["Si", 0.8333, 0.3333, 0.4924], ["Si", 0.0, 0.6667, 0.4924], ["Si", 0.0, 0.1667, 0.4924], ["C", 0.1667, 0.6667, 0.4785], ["C", 0.3333, 0.0, 0.4785], ["C", 0.1667, 0.1667, 0.4785], ["C", 0.3333, 0.5, 0.4785], ["C", 0.5, 0.8333, 0.4785], ["C", 0.5, 0.3333, 0.4785], ["C", 0.6667, 0.6667, 0.4785], ["C", 0.8333, 0.0, 0.4785], ["C", 0.6667, 0.1667, 0.4785], ["C", 0.8333, 0.5, 0.4785], ["C", 0.0, 0.8333, 0.4785], ["C", 0.0, 0.3333, 0.4785], ["Si", 0.1667, 0.6667, 0.437], ["Si", 0.3333, 0.0, 0.437], ["Si", 0.1667, 0.1667, 0.437], ["Si", 0.3333, 0.5, 0.437], ["Si", 0.5, 0.8333, 0.437], ["Si", 0.5, 0.3333, 0.437], ["Si", 0.6667, 0.6667, 0.437], ["Si", 0.8333, 0.0, 0.437], ["Si", 0.6667, 0.1667, 0.437], ["Si", 0.8333, 0.5, 0.437], ["Si", 0.0, 0.8333, 0.437], ["Si", 0.0, 0.3333, 0.437], ["C", 1.0, 0.5, 0.4233], ["C", 0.1667, 0.8333, 0.4233], ["C", 0.0, 0.0, 0.4233], ["C", 0.1667, 0.3333, 0.4233], ["C", 0.3333, 0.6667, 0.4233], ["C", 0.3333, 0.1667, 0.4233], ["C", 0.5, 0.5, 0.4233], ["C", 0.6667, 0.8333, 0.4233], ["C", 0.5, 1.0, 0.4233], ["C", 0.6667, 0.3333, 0.4233], ["C", 0.8333, 0.6667, 0.4233], ["C", 0.8333, 0.1667, 0.4233], ["Si", 1.0, 0.5, 0.3816], ["Si", 0.1667, 0.8333, 0.3816], ["Si", 0.0, 0.0, 0.3816], ["Si", 0.1667, 0.3333, 0.3816], ["Si", 0.3333, 0.6667, 0.3816], ["Si", 0.3333, 0.1667, 0.3816], ["Si", 0.5, 0.5, 0.3816], ["Si", 0.6667, 0.8333, 0.3816], ["Si", 0.5, 1.0, 0.3816], ["Si", 0.6667, 0.3333, 0.3816], ["Si", 0.8333, 0.6667, 0.3816], ["Si", 0.8333, 0.1667, 0.3816], ["C", 0.1667, 0.6667, 0.3677], ["C", 0.3333, 0.0, 0.3677], ["C", 0.1667, 0.1667, 0.3677], ["C", 0.3333, 0.5, 0.3677], ["C", 0.5, 0.8333, 0.3677], ["C", 0.5, 0.3333, 0.3677], ["C", 0.6667, 0.6667, 0.3677], ["C", 0.8333, 0.0, 0.3677], ["C", 0.6667, 0.1667, 0.3677], ["C", 0.8333, 0.5, 0.3677], ["C", 0.0, 0.8333, 0.3677], ["C", 0.0, 0.3333, 0.3677], ["H", 0.1667, 0.6667, 0.3441], ["H", 0.3333, 0.0, 0.3441], ["H", 0.1667, 0.1667, 0.3441], ["H", 0.3333, 0.5, 0.3441], ["H", 0.5, 0.8333, 0.3441], ["H", 0.5, 0.3333, 0.3441], ["H", 0.6667, 0.6667, 0.3441], ["H", 0.8333, 0.0, 0.3441], ["H", 0.6667, 0.1667, 0.3441], ["H", 0.8333, 0.5, 0.3441], ["H", 0.0, 0.8333, 0.3441], ["H", 0.0, 0.3333, 0.3441], ["Si", 0.9986, 0.5015, 0.0005], ["Si", 0.1665, 0.8354, 0.0005], ["Si", 0.9975, 0.0011, 0.9991], ["Si", 0.164, 0.3326, 0.9999], ["Si", 0.3315, 0.6698, 0.9986], ["Si", 0.331, 0.1666, 0.9997], ["Si", 0.4995, 0.5005, 0.9989], ["Si", 0.6643, 0.8326, 0.0], ["Si", 0.4988, 0.0019, 0.0005], ["Si", 0.6664, 0.3359, 0.0005], ["Si", 0.8299, 0.6648, 0.9985], ["Si", 0.8292, 0.1668, 0.9999], ["C", 0.1654, 0.6675, 0.0139], ["C", 0.3333, 0.0022, 0.0142], ["C", 0.1644, 0.1667, 0.0136], ["C", 0.3318, 0.5012, 0.0121], ["C", 0.4987, 0.8344, 0.0134], ["C", 0.4983, 0.3337, 0.0134], ["C", 0.665, 0.6668, 0.0134], ["C", 0.8316, 0.0012, 0.0134], ["C", 0.6654, 0.1681, 0.0137], ["C", 0.8325, 0.5015, 0.0139], ["C", 0.997, 0.8336, 0.0124], ["C", 0.9976, 0.3325, 0.0136], ["Si", 0.1666, 0.6667, 0.0552], ["Si", 0.3335, 0.0006, 0.0554], ["Si", 0.1661, 0.1664, 0.0552], ["Si", 0.3332, 0.5004, 0.0546], ["Si", 0.4995, 0.8332, 0.0551], ["Si", 0.4996, 0.3333, 0.0551], ["Si", 0.6664, 0.6664, 0.055], ["Si", 0.8332, 0.0004, 0.0552], ["Si", 0.6664, 0.1668, 0.0555], ["Si", 0.8332, 0.5006, 0.0553], ["Si", 0.999, 0.8331, 0.0548], ["Si", 0.9994, 0.3327, 0.0553], ["C", 0.1667, 0.5, 0.0692], ["C", 0.3333, 0.8333, 0.0692], ["C", 0.1667, 1.0, 0.0692], ["C", 0.3333, 0.3333, 0.0692], ["C", 0.5, 0.6667, 0.0692], ["C", 0.5, 0.1667, 0.0692], ["C", 0.6667, 0.5, 0.0692], ["C", 0.8333, 0.8333, 0.0692], ["C", 0.6667, 1.0, 0.0692], ["C", 0.8333, 0.3333, 0.0692], ["C", 0.0, 0.6667, 0.0692], ["C", 0.0, 0.1667, 0.0692], ["Si", 0.1667, 0.5, 0.1109], ["Si", 0.3333, 0.8333, 0.1109], ["Si", 0.1667, 1.0, 0.1109], ["Si", 0.3333, 0.3333, 0.1109], ["Si", 0.5, 0.6667, 0.1109], ["Si", 0.5, 0.1667, 0.1109], ["Si", 0.6667, 0.5, 0.1109], ["Si", 0.8333, 0.8333, 0.1109], ["Si", 0.6667, 1.0, 0.1109], ["Si", 0.8333, 0.3333, 0.1109], ["Si", 0.0, 0.6667, 0.1109], ["Si", 0.0, 0.1667, 0.1109], ["C", 0.1667, 0.6667, 0.1247], ["C", 0.3333, 0.0, 0.1247], ["C", 0.1667, 0.1667, 0.1247], ["C", 0.3333, 0.5, 0.1247], ["C", 0.5, 0.8333, 0.1247], ["C", 0.5, 0.3333, 0.1247], ["C", 0.6667, 0.6667, 0.1247], ["C", 0.8333, 0.0, 0.1247], ["C", 0.6667, 0.1667, 0.1247], ["C", 0.8333, 0.5, 0.1247], ["C", 0.0, 0.8333, 0.1247], ["C", 0.0, 0.3333, 0.1247], ["Si", 0.1667, 0.6667, 0.1663], ["Si", 0.3333, 0.0, 0.1663], ["Si", 0.1667, 0.1667, 0.1663], ["Si", 0.3333, 0.5, 0.1663], ["Si", 0.5, 0.8333, 0.1663], ["Si", 0.5, 0.3333, 0.1663], ["Si", 0.6667, 0.6667, 0.1663], ["Si", 0.8333, 0.0, 0.1663], ["Si", 0.6667, 0.1667, 0.1663], ["Si", 0.8333, 0.5, 0.1663], ["Si", 0.0, 0.8333, 0.1663], ["Si", 0.0, 0.3333, 0.1663], ["C", 1.0, 0.5, 0.18], ["C", 0.1667, 0.8333, 0.18], ["C", 0.0, 0.0, 0.18], ["C", 0.1667, 0.3333, 0.18], ["C", 0.3333, 0.6667, 0.18], ["C", 0.3333, 0.1667, 0.18], ["C", 0.5, 0.5, 0.18], ["C", 0.6667, 0.8333, 0.18], ["C", 0.5, 1.0, 0.18], ["C", 0.6667, 0.3333, 0.18], ["C", 0.8333, 0.6667, 0.18], ["C", 0.8333, 0.1667, 0.18], ["Si", 1.0, 0.5, 0.2217], ["Si", 0.1667, 0.8333, 0.2217], ["Si", 0.0, 0.0, 0.2217], ["Si", 0.1667, 0.3333, 0.2217], ["Si", 0.3333, 0.6667, 0.2217], ["Si", 0.3333, 0.1667, 0.2217], ["Si", 0.5, 0.5, 0.2217], ["Si", 0.6667, 0.8333, 0.2217], ["Si", 0.5, 1.0, 0.2217], ["Si", 0.6667, 0.3333, 0.2217], ["Si", 0.8333, 0.6667, 0.2217], ["Si", 0.8333, 0.1667, 0.2217], ["C", 0.1667, 0.6667, 0.2356], ["C", 0.3333, 0.0, 0.2356], ["C", 0.1667, 0.1667, 0.2356], ["C", 0.3333, 0.5, 0.2356], ["C", 0.5, 0.8333, 0.2356], ["C", 0.5, 0.3333, 0.2356], ["C", 0.6667, 0.6667, 0.2356], ["C", 0.8333, 0.0, 0.2356], ["C", 0.6667, 0.1667, 0.2356], ["C", 0.8333, 0.5, 0.2356], ["C", 0.0, 0.8333, 0.2356], ["C", 0.0, 0.3333, 0.2356], ["H", 0.1667, 0.6667, 0.2592], ["H", 0.3333, 0.0, 0.2592], ["H", 0.1667, 0.1667, 0.2592], ["H", 0.3333, 0.5, 0.2592], ["H", 0.5, 0.8333, 0.2592], ["H", 0.5, 0.3333, 0.2592], ["H", 0.6667, 0.6667, 0.2592], ["H", 0.8333, 0.0, 0.2592], ["H", 0.6667, 0.1667, 0.2592], ["H", 0.8333, 0.5, 0.2592], ["H", 0.0, 0.8333, 0.2592], ["H", 0.0, 0.3333, 0.2592], ["O", 0.5759, 0.3202, 0.9142], ["Hf", 0.5329, 0.1296, 0.8206], ["Hf", 0.9837, 0.0369, 0.873], ["O", 0.1555, 0.7692, 0.9095], ["Hf", 0.9366, 0.4344, 0.7149], ["O", 0.51, 0.0163, 0.6412], ["O", 0.8318, 0.3159, 0.9112], ["O", 0.7592, 0.23, 0.8181], ["O", 0.2881, 0.828, 0.7463], ["O", 0.7967, 0.2666, 0.747], ["O", 0.1767, 0.3471, 0.6377], ["Hf", 0.5882, 0.2475, 0.7387], ["O", 0.2329, 0.2945, 0.6897], ["O", 0.6775, 0.0298, 0.9077], ["Nd", 0.4114, 0.2288, 0.8789], ["Hf", 0.5033, 0.9486, 0.8774], ["Hf", 0.5748, 0.4909, 0.8032], ["O", 0.5516, 0.3263, 0.8288], ["O", 0.3949, 0.6361, 0.7213], ["Nd", 0.6773, 0.8498, 0.8055], ["O", 0.1389, 0.8297, 0.7923], ["O", 0.3162, 0.3488, 0.91], ["O", 0.8192, 0.1657, 0.9622], ["O", 0.8398, 0.878, 0.9031], ["O", 0.6114, 0.1736, 0.8663], ["Hf", 0.3221, 0.5173, 0.7613], ["O", 0.8357, 0.6732, 0.6401], ["O", 0.3329, 0.6866, 0.9627], ["O", 0.1506, 0.4995, 0.9097], ["O", 0.9722, 0.0814, 0.7034], ["O", 0.9446, 0.188, 0.8603], ["Nd", 0.8211, 0.8543, 0.6752], ["O", 0.3016, 0.7983, 0.686], ["Hf", 0.2929, 0.0033, 0.7659], ["O", 0.2688, 0.6249, 0.7908], ["O", 0.9381, 0.5815, 0.6849], ["O", 0.6687, 0.3372, 0.9642], ["O", 0.1227, 0.0413, 0.7623], ["O", 0.3092, 0.6456, 0.6394], ["O", 0.101, 0.0713, 0.8335], ["Hf", 0.0086, 0.3595, 0.9365], ["O", 0.1504, 0.3214, 0.9631], ["Nd", 0.38, 0.5237, 0.6735], ["Hf", 0.1806, 0.1726, 0.9351], ["Hf", 0.1642, 0.9097, 0.8331], ["O", 0.6673, 0.5982, 0.6972], ["O", 0.813, 0.5883, 0.8952], ["O", 0.4316, 0.0313, 0.9107], ["Hf", 0.4526, 0.8466, 0.7192], ["O", 0.5316, 0.492, 0.641], ["O", 0.9929, 0.1624, 0.9167], ["O", 0.5463, 0.9395, 0.8326], ["Hf", 0.9033, 0.294, 0.7872], ["O", 0.9934, 0.0138, 0.9624], ["O", 0.6015, 0.9183, 0.7527], ["O", 0.5391, 0.6179, 0.7692], ["Hf", 0.6266, 0.1778, 0.9328], ["O", 0.4943, 0.0706, 0.6999], ["O", 0.0912, 0.4829, 0.7457], ["O", 0.6731, 0.8416, 0.964], ["O", 0.9954, 0.028, 0.6421], ["Hf", 0.8279, 0.2718, 0.8673], ["O", 0.173, 0.828, 0.6393], ["Hf", 0.8081, 0.9836, 0.9359], ["Hf", 0.0326, 0.2377, 0.6695], ["O", 0.3017, 0.5231, 0.8564], ["O", 0.1701, 0.0734, 0.8956], ["O", 0.9913, 0.4927, 0.6354], ["O", 0.838, 0.1693, 0.6403], ["O", 0.9201, 0.6017, 0.7424], ["O", 0.9789, 0.4701, 0.858], ["O", 0.9978, 0.4911, 0.9648], ["Hf", 0.6734, 0.1487, 0.6714], ["O", 0.3178, 0.1645, 0.9637], ["O", 0.3596, 0.0093, 0.8526], ["O", 0.3144, 0.0979, 0.8051], ["O", 0.6747, 0.3203, 0.6409], ["O", 0.0872, 0.3304, 0.8078], ["O", 0.1743, 0.7248, 0.8457], ["Hf", 0.0955, 0.6516, 0.7686], ["O", 0.982, 0.8046, 0.8599], ["O", 0.8144, 0.6478, 0.9626], ["O", 0.9836, 0.5069, 0.7993], ["O", 0.5761, 0.6048, 0.9021], ["Hf", 0.0186, 0.6549, 0.8813], ["O", 0.6968, 0.3408, 0.6989], ["Hf", 0.3154, 0.9909, 0.6693], ["O", 0.5185, 0.1077, 0.7741], ["Hf", 0.6584, 0.5153, 0.935], ["O", 0.798, 0.8959, 0.8486], ["O", 0.8864, 0.0931, 0.7763], ["O", 0.1992, 0.3051, 0.7516], ["Hf", 0.3504, 0.5481, 0.8981], ["O", 0.3317, 0.1425, 0.6406], ["Hf", 0.1768, 0.1464, 0.7212], ["Hf", 0.1611, 0.5371, 0.8305], ["O", 0.8049, 0.8446, 0.7323], ["O", 0.1822, 0.846, 0.9652], ["O", 0.7796, 0.6808, 0.7891], ["Hf", 0.3173, 0.8354, 0.9378], ["O", 0.6616, 0.9616, 0.6952], ["O", 0.3564, 0.3892, 0.7972], ["O", 0.6253, 0.4224, 0.7599], ["O", 0.6089, 0.6253, 0.8364], ["Hf", 0.1679, 0.1978, 0.795], ["Hf", 0.7255, 0.5016, 0.6675], ["Hf", 0.7971, 0.0271, 0.7351], ["O", 0.4149, 0.7663, 0.9009], ["Hf", 0.7483, 0.6447, 0.7472], ["O", 0.6604, 0.8201, 0.6405], ["Hf", 0.7424, 0.71, 0.8727], ["Hf", 0.13, 0.637, 0.663], ["O", 0.175, 0.986, 0.6969], ["O", 0.8672, 0.2396, 0.6938], ["O", 0.5009, 0.0095, 0.9637], ["O", 0.5087, 0.4983, 0.9629], ["O", 0.375, 0.1759, 0.7361], ["O", 0.1123, 0.4638, 0.6862]]}, "definitions": "The barrier for holes is the channel's valence edge less the insulator's, and that for electrons is the insulator's conduction edge less the channel's. By our own rule, the glass's valence edge passes over one filled level for every 20 anions, which in oxides usually puts it 0.2 to 0.7 eV under the highest, and with nitrogen can put it further. Its conduction edge passes over up to as many empty levels that are spread over fewer than ten atoms.", "run_times": ["r²SCAN and HSE06 on the channel's crystal in our DFT code (8 atoms): 8 s on 16 vCPUs (Intel Xeon).", "melt, quench and vibrations of the glass with PET-MAD, 6 runs (106 atoms): 1,720 to 1,969 s each on 4 vCPUs (AMD EPYC).", "r²SCAN relaxation of the glass in our DFT code, 6 runs (106 atoms): 198 to 349 s each on 16 vCPUs (AMD EPYC, Intel Xeon).", "levels of the glass in our DFT code, once with HSE06 and twice with dielectric-dependent PBE0, 6 runs (106 atoms): 651 to 879 s each on 16 vCPUs (AMD EPYC, Intel Xeon).", "melt and quench of the insulator on the channel with PET-MAD, 10 runs (286 atoms): 740 to 1,681 s each on 16 vCPUs (AMD EPYC, Intel Xeon).", "r²SCAN relaxation of the stack in our DFT code, 10 runs (382 atoms): 349 to 724 s each on 16 vCPUs (AMD EPYC, Intel Xeon)."]}